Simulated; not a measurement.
{"formula": "NaH2PO4", "space_group": "P2_1/c", "property": "refractive index and optical absorption", "method": {"name": "r²SCAN by independent particles, moved to HSE06's gap, without excitons, local fields, phonons or spin–orbit coupling", "program": "dft", "known_error": "In our tests on 54 crystals with direct gaps over 1.2 eV, it missed the refractive index measured below the gap by 3% on average, while Abbe numbers were about a quarter too high, and absorption near the edge was often only half the measured."}, "notes": ["The onsets share the error of HSE06's gap. In our tests on 19 crystals other than halides to which it gave over 6 eV, HSE06 missed the measured gap, mostly an edge of absorption, by 0.65 eV on average, and was usually too narrow.", "The remaining notes are on the crystal's structure and ground state.", "The gap in r²SCAN is typically 20 to 30% too narrow, by our tests."], "caution": "The crystal's structure or ground state is in some doubt; see the notes after the results.", "structure": {"cell": {"a": 6.811, "b": 13.407, "c": 7.286, "beta": 92.84}, "sites": [["Na", "4e", 0.1408, 0.0983, 0.5029], ["Na", "4e", 0.3534, 0.6023, 0.2659], ["H", "4e", 0.0025, 0.5316, 0.3435], ["H", "4e", 0.0525, 0.7264, 0.6504], ["H", "4e", 0.4478, 0.2335, 0.5227], ["H", "4e", 0.4864, 0.5939, 0.6172], ["P", "4e", 0.1759, 0.1298, 0.9859], ["P", "4e", 0.329, 0.6314, 0.8557], ["O", "4e", 0.0741, 0.0971, 0.1651], ["O", "4e", 0.0792, 0.2313, 0.9224], ["O", "4e", 0.1478, 0.0515, 0.8373], ["O", "4e", 0.1987, 0.5723, 0.9754], ["O", "4e", 0.2488, 0.725, 0.7653], ["O", "4e", 0.3906, 0.1542, 0.0325], ["O", "4e", 0.406, 0.5568, 0.7057], ["O", "4e", 0.4776, 0.1596, 0.5213]], "relaxed_in": "r²SCAN", "starting_structure": "a measured one from the Crystallography Open Database"}, "values": {"refractive_index_at_long_wavelengths": 1.51, "electronic_permittivity": 2.29, "refractive_index_at_589_nm": 1.52, "refractive_index_at_589_nm_by_polarisation": {"at 7° from c": 1.51, "nearly perpendicular to the bc plane": 1.52, "along b": 1.53}, "birefringence_at_long_wavelengths": 0.025, "birefringence_at_589_nm": 0.025, "abbe_number": 87, "onset_of_direct_absorption_at_1_per_μm_eV": 8.18, "onset_above_band_gap_eV": 0.91, "onset_of_direct_absorption_at_10_per_μm_eV": 9.04, "direct_absorption_at_589_nm_per_μm": 0, "efficiency_of_an_ideal_solar_cell_0.5_μm_thick_by_direct_absorption_percent": 0.0}, "measured": ["Measured: refractive index 1.507 (at 589 nm, middle principal value).", "Measured: refractive index 1.481 (at 589 nm, least principal value)."], "ground_state": {"method": "r²SCAN", "program": "dft", "energy_above_hull_meV_per_atom": 0, "magnetic_order": "none"}, "notes_on_the_results": {"notes": ["Every transition is moved up by 1.19 eV, which makes the least direct gap 7.35 eV, as in HSE06. The band gap in HSE06 is 7.27 eV, and without phonons nothing is absorbed between the two.", "The transition across r²SCAN's least direct gap, at Γ, is forbidden or nearly so: its Kane energy 2|p|²/m is under 0.01 eV. The first transition at that point whose mean Kane energy is 1 eV or more lies 0.99 eV higher.", "Direct absorption that is under 1 per μm, but can still matter in a thick piece, begins at the least direct gap of 7.35 eV.", "Some polarisation reaches 1 per μm at 7.97 eV, and at 8.32 eV all of them do, a spread of 0.36 eV. The first polarisation lies at 12° from c and the last nearly perpendicular to the bc plane, 81° apart.", "Up to 14 eV, the mean ε₂, smoothed by 0.1 eV, has a peak of 2.7 at 12.2 eV.", "The remaining notes are on the crystal's structure and ground state.", "Learned potentials relaxed some other structures of this formula and put them higher, and DFT didn't calculate them, so one may still be lower."]}, "run_times": {"this_property": ["HSE06 single point with band energies (64 atoms, 8 k-points, bands at 4 k-points): 32 s on 32 vCPUs (Intel Xeon).", "r²SCAN single point with independent-particle optics (64 atoms, 36 k-points, 18-point k-mesh for the optics, 328 bands, k·p interpolation between the k-points): 61 s on 16 vCPUs (AMD EPYC).", "r²SCAN single point with independent-particle optics (64 atoms, 36 k-points, 1 k-point for the optics, 114 empty bands): 36 s on 16 vCPUs (AMD EPYC).", "Together these used 43 vCPU-minutes."]}}